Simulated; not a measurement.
{"formula": "Zr2Ni3Ge", "space_group": "P6_3/mmc", "property": "Bader charges", "method": {"name": "r²SCAN, with Bader's analysis of the density", "program": "our DFT code", "known_error": "In our tests on over 100 crystals, our DFT code's and VASP's mean charges of an element differed by 0.01 e in the median, and by about 0.3 e at most, in perchlorates, where our DFT code's match a calculation with all the electrons."}, "notes": ["A Bader charge is not an oxidation state: in a salt it's usually smaller, and in an alloy it also counts how the atoms share the space.", "Our own script averages the atoms' charges, and gives any maximum of the density on a bond between two like atoms of a non-metal or metalloid to those atoms.", "Electrons between the atoms, as in an electride, count as an atom's unless the density has a maximum there."], "structure": {"cell": {"a": 5.036, "c": 7.85}, "sites": [["Zr", "4f", "1/3", "2/3", 0.0544], ["Ni", "6h", 0.83, 0.66, 0.25], ["Ge", "2a", 0, 0, 0]], "relaxed_in": "r²SCAN", "starting_structure": "a calculated one from the Alexandria database"}, "values": {"mean_charges_e": {"Zr": 1.43, "Ni": -0.71, "Ge": -0.72}, "mean_basin_volumes_Å3": {"Zr": 13.9, "Ni": 14.0, "Ge": 16.3}}, "ground_state": {"method": "r²SCAN", "program": "our DFT code", "energy_above_hull_meV_per_atom": 100, "magnetic_order": "none"}, "run_times": {"this_property": ["Our DFT code, r²SCAN single point with Bader charges (12 atoms, 700 k-points): 38 s on 4 vCPUs (Intel Xeon)."]}}